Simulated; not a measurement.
{"formula": "Y2O3", "space_group": "Ia-3", "property": "a dopant's or impurity's charge states, levels and formation energy", "of": {"defect": "Hf on Y's site", "site": ["Y", "24d", 0.2826, 0, 0.25]}, "series": ["Guests on Y's site in Y2O3 (Ia-3)", "Hf on Y's site in different crystals"], "results": {"r²SCAN": {"method": {"name": "r²SCAN supercell at one k-point, searched from several starting structures in PBEsol, corrected for its size, and set against HSE06's band edges, with the energies of the states that are stable or nearly so from a larger supercell of 160 atoms", "program": "VASP 6.6.1 for the supercells and the alignment of the band edges, and our DFT code for the host's permittivities, gap in HSE06 and competing phases, with our own scripts for the search, the relaxations and the size correction", "known_error": "As it's run here, against 33 measured levels of 4d and 5d metals on a site (21 in Si or Ge), this method was 0.18 eV off on average, or 14% of the gap (35% at worst), and mostly too high, where guessing mid-gap is 26% off. Any that it didn't find in the gap (5) count as at its edge. That passed our mark. As it's run here, 16 levels of single donors were 0.12 eV from measured ones on average, or 39% of their mean depth. It gave no value for 4 more, which may be the harder ones. The tests of the method as it's run here weren't blind: the calculation, and our rules for which values count, were refined after results on those cases had been seen, though nothing was fitted to them. With earlier builds and no larger supercell, a blind test missed our pass mark on 20 donors, whose depths were 0.15 eV from measured ones on average (75% of the mean depth). Formation energies were checked only for 8 interstitial 3d metals in Si, and were 0.43 eV (16%) from measured ones on average, and mostly too low.", "formation_energies": "They are VASP's, all raised by 0.17 eV, which is our DFT code's difference from it on single points at a charge of +1, each with its own elements. That is because VASP's PAW files here are lighter."}, "values": {"host_band_gap_in_HSE06_eV": 5.65, "stable_charges": null, "transition_levels": [{"charges": "+1/0", "above_valence_band_eV": null, "below_conduction_band_eV": null}], "formation_energy_with_fermi_level_at_valence_band_top_eV": {"+1": -4.34, "0": null}, "formation_energy_with_fermi_level_in_mid_gap_eV": -1.51, "growth_for_these_energies": {"favours_the_defect": "most", "chemical_potentials_from_elements_at_0_K_eV": {"Hf": -0.04, "Y": -0.99}, "in_equilibrium_with": ["solid Hf₆O (structure by analogy)", "solid Y₄Hf₃O₁₂ from our own calculations"]}}, "bader_charges": {"method": "Bader's partition of r²SCAN's density in our DFT code, on VASP's structures and spins, in units of e. They are usually much smaller than formal charges.", "by_the_cell's_charge": {"+1": {"guest": 2.68, "atom_that_it_replaces": 2.21, "nearest_neighbours": [{"element": "O", "count": 6, "mean_charge": -1.45, "in_the_perfect_crystal": -1.47}]}, "−1": {"guest": 1.8, "atom_that_it_replaces": 2.21, "nearest_neighbours": [{"element": "O", "count": 5, "mean_charge": -1.46, "in_the_perfect_crystal": -1.47}]}}}, "second_code": {"method": "Our DFT code repeated the stable states in r²SCAN as single points on VASP's structures and spins, with its own PAW files and its own energies of the elements. It then searched each for a lower electronic state, with the spin free and the atoms held. The structures, the band edges, any change in a larger supercell and any hydrogen-like estimate are taken from the first calculation, so those aren't checked.", "formation_energy_from_the_elements_in_mid_gap": {"dft_eV": -0.56, "difference_as_percent": 23.7}, "search_by_charge": {"+1": "It found no state more than 0.05 eV lower.", "−1": "It found no state more than 0.05 eV lower."}}}, "HSE06": {"method": {"name": "HSE06 supercell at one k-point, with the atoms relaxed from where r²SCAN left them after a search in PBEsol, and corrected for its size, with r²SCAN's changes of energy in a larger supercell of 160 atoms", "program": "Our DFT code, after the semilocal runs in VASP 6.6.1, with our own scripts for the search, the relaxations and the size correction", "known_error": "As it's run here, against 33 measured levels of 4d and 5d metals on a site (21 in Si or Ge), this method was 0.12 eV off on average, or 10% of the gap (32% at worst), and mostly too high, where guessing mid-gap is 26% off. Any that it didn't find in the gap (6) count as at its edge. That passed our mark. As it's run here, 19 levels of single donors were 0.10 eV from measured ones on average, or 32% of their mean depth. It gave no value for 1 more, which may be the harder ones. The tests of the method as it's run here weren't blind: the calculation, and our rules for which values count, were refined after results on those cases had been seen, though nothing was fitted to them. With an earlier build of VASP, no larger supercell and the atoms held, a blind test missed our pass mark on 20 donors, whose depths were 0.13 eV from measured ones on average (59% of the mean depth)."}, "values": {"host_band_gap_eV": 5.65, "stable_charges": null, "transition_levels": [{"charges": "+1/-1", "above_valence_band_eV": null, "below_conduction_band_eV": null}]}}, "DD-RSH-CAM": {"method": {"name": "DD-RSH-CAM supercell at one k-point, with the atoms relaxed from where r²SCAN left them after a search in PBEsol, and corrected for its size, with r²SCAN's changes of energy in a larger supercell of 160 atoms", "program": "Our DFT code, after the semilocal runs in VASP 6.6.1, with our own scripts for the search, the relaxations and the size correction", "known_error": "As it's run here, against 31 measured levels of 4d and 5d metals on a site (21 in Si or Ge), this method was 0.17 eV off on average, or 13% of the gap (32% at worst), and mostly too high, where guessing mid-gap is 25% off. Any that it didn't find in the gap (6) count as at its edge. That passed our mark. It gave no value for 2 more. As it's run here, 20 levels of single donors were 0.15 eV from measured ones on average, or 50% of their mean depth, and mostly too deep. The tests of the method as it's run here weren't blind: the calculation, and our rules for which values count, were refined after results on those cases had been seen, though nothing was fitted to them. With an earlier build of VASP, no larger supercell and the atoms held, a blind test missed our pass mark on 17 donors, whose depths were 0.19 eV from measured ones on average (79% of the mean depth)."}, "values": {"host_band_gap_eV": 7.08, "stable_charges": null, "transition_levels": [{"charges": "+1/-1", "above_valence_band_eV": null, "below_conduction_band_eV": null}]}}}, "formation_energy_from_the_elements_in_mid_gap": {"about": "The guest comes from its element at 0 K, and any atom that it replaces returns to its own, so no compound limits their chemical potentials. The Fermi level is in the middle of HSE06's gap, and each method has its own lowest charge there. The elements have r²SCAN's structures and magnetic orders in each method, but for weak moments and moves worth under 0.05 eV, and any change that r²SCAN found in a larger supercell is added in each. Unless it's noted otherwise, the r²SCAN and rev-vdW-DF2 values are VASP's, shifted by our DFT code's difference from it on single points in r²SCAN. The HSE06 value comes from the same code and supercells as its levels, with no dispersion forces. The rev-vdW-DF2 value comes from single points in VASP on r²SCAN's structures and spins, at each charge within 0.5 eV of the lowest in r²SCAN. HSE06's and rev-vdW-DF2's formation energies haven't been checked against measurements. HSE06's value rests on elemental Hf and Y, and a hybrid is poorly suited to a metal with partly filled d bands.", "r²SCAN": {"program": "VASP, shifted towards our DFT code", "charge": 1, "energy_eV": -0.56}, "HSE06": {"program": "our DFT code", "charge": 1, "energy_eV": -0.52, "by_charge_with_fermi_level_at_valence_band_top_eV": {"+1": -3.35}}, "rev-vdW-DF2": {"program": "VASP, shifted towards our DFT code", "charge": 1, "energy_eV": -0.32}, "agreement": {"on_the_sign": "they agree", "spread_eV": 0.24, "spread_as_percent_of_the_mean_size": 51}}, "explaining_quantities": {"about": "These are for the first supercell, and the charges that came out stable, except those whose energy is only an estimate. Each functional relaxes from the last one's structure, and stops once it's predicted to gain under 8 meV more (16 in r²SCAN, after its first step), so distances may be a few hundredths of an Å off its own minimum, or still the last one's. One k-point can split bonds that should be equal, by as much as 6% for a soft centre in a narrow gap, and so a splitting of that size doesn't show a real distortion. A guest's move off its site may be false too. Orbitals are Kohn–Sham ones at the supercell's one k-point, which misses the band edges, and count from that functional's own valence-band top with no correction for the cell's charge, so they aren't transition levels. The nearest atoms needn't all be bonded.", "host_band_edges_on_r²SCAN's_structure_with_the_mean_potentials_aligned": {"r²SCAN": {"valence_band_top_eV": 0.0, "conduction_band_bottom_eV": 4.67}, "HSE06": {"valence_band_top_eV": -0.74, "conduction_band_bottom_eV": 4.92}}, "host_static_permittivity_in_r²SCAN_principal_values": [12.8, 12.8, 12.8], "r²SCAN": {"moments_and_shares": "within VASP's atomic spheres", "nearest_atoms_of_the_replaced_atom_Å": {"O": [2.25, 2.25, 2.27, 2.27, 2.33, 2.33]}, "by_charge": {"+1": {"is_settled": false, "no_atom_moved_in_this_functional": true, "nearest_atoms_Å": {"O": [2.09, 2.1, 2.1, 2.1, 2.19, 2.19]}, "guest_off_its_site_Å": 0.03, "largest_move_of_a_host_atom_Å": 0.18, "the_cell's_moment_μB": 0, "highest_filled_orbital": {"eV": -0.05, "percent_on_the_guest": 0}, "lowest_empty_orbital": {"eV": 4.98, "percent_on_the_guest": 2}}, "-1": {"is_settled": false, "nearest_atoms_Å": {"O": [2.07, 2.07, 2.09, 2.19, 2.33, 2.84]}, "guest_off_its_site_Å": 0.44, "largest_move_of_a_host_atom_Å": 0.23, "the_cell's_moment_μB": 0, "highest_filled_orbital": {"eV": 3.67, "percent_on_the_guest": 34}, "lowest_empty_orbital": {"eV": 5.01, "percent_on_the_guest": 7}}}}, "HSE06": {"moments_and_shares": "Hirshfeld's and Voronoi's, in our DFT code", "nearest_atoms_of_the_replaced_atom_Å": {"O": [2.25, 2.25, 2.27, 2.27, 2.33, 2.33]}, "by_charge": {"+1": {"is_settled": false, "no_atom_moved_in_this_functional": true, "nearest_atoms_Å": {"O": [2.09, 2.1, 2.1, 2.1, 2.18, 2.18]}, "guest_off_its_site_Å": 0.03, "largest_move_of_a_host_atom_Å": 0.18, "the_cell's_moment_μB": 0, "highest_filled_orbital": {"eV": -0.05, "percent_on_the_guest": 0}, "lowest_empty_orbital": {"eV": 6.0, "percent_on_the_guest": 1}}, "-1": {"is_settled": false, "nearest_atoms_Å": {"O": [2.08, 2.09, 2.11, 2.2, 2.35, 2.85]}, "guest_off_its_site_Å": 0.43, "largest_move_of_a_host_atom_Å": 0.21, "the_cell's_moment_μB": 0, "highest_filled_orbital": {"eV": 4.18, "percent_on_the_guest": 30}, "lowest_empty_orbital": {"eV": 6.02, "percent_on_the_guest": 4}}}}, "DD-RSH-CAM": {"moments_and_shares": "Hirshfeld's and Voronoi's, in our DFT code", "nearest_atoms_of_the_replaced_atom_Å": {"O": [2.25, 2.26, 2.27, 2.27, 2.32, 2.32]}, "by_charge": {"+1": {"is_settled": false, "nearest_atoms_Å": {"O": [2.1, 2.1, 2.11, 2.11, 2.18, 2.18]}, "guest_off_its_site_Å": 0.03, "largest_move_of_a_host_atom_Å": 0.17, "the_cell's_moment_μB": 0, "highest_filled_orbital": {"eV": -0.05, "percent_on_the_guest": 0}, "lowest_empty_orbital": {"eV": 7.46, "percent_on_the_guest": 1}}, "-1": {"is_settled": false, "nearest_atoms_Å": {"O": [2.08, 2.09, 2.1, 2.19, 2.34, 2.87]}, "guest_off_its_site_Å": 0.43, "largest_move_of_a_host_atom_Å": 0.21, "the_cell's_moment_μB": 0, "highest_filled_orbital": {"eV": 4.76, "percent_on_the_guest": 30}, "lowest_empty_orbital": {"eV": 7.49, "percent_on_the_guest": 2}}}}}, "structure": {"host": {"relaxed_in": "r²SCAN", "relaxed_by": "our DFT code", "cell": {"a": 10.609}, "sites": [["Y", "8a", 0, 0, 0], ["Y", "24d", 0.2826, 0, 0.25], ["O", "48e", 0.0983, 0.1408, 0.6299]], "starting_structure": "a measured one from the Crystallography Open Database"}, "defect_in_r²SCAN": {"supercell_vectors_Å": [[0.0, 0.0, -10.609], [0.0, 10.609, 0.0], [10.609, 0.0, 0.0]], "the_16_nearest_atoms_from_the_guest_by_charge_Å": {"+1, not settled": [["O", 0.68, -1.3, 1.49], ["O", 0.68, 1.3, -1.49], ["O", -1.54, -0.95, -1.06], ["O", -1.54, 0.95, 1.06], ["O", 1.19, -1.39, -1.2], ["O", 1.19, 1.39, 1.2], ["Y", 2.29, 0.01, -2.65], ["Y", 2.29, -0.01, 2.66], ["Y", -0.36, 2.29, 2.64], ["Y", -0.36, -2.29, -2.64], ["Y", 2.28, 2.66, -0.34], ["Y", 2.28, -2.66, 0.34], ["O", 3.64, 1.05, -1.16], ["O", 3.64, -1.05, 1.16], ["Y", -3.01, 0.03, -2.64], ["Y", -3.01, -0.03, 2.64]], "-1, not settled": [["O", -1.34, 0.54, 1.48], ["O", -1.35, -1.35, -0.8], ["O", 1.11, 1.06, -1.42], ["O", 1.33, 1.09, 1.35], ["O", 1.37, -1.64, -0.95], ["O", 1.04, -1.76, 1.97], ["Y", 2.51, 2.35, -0.13], ["Y", -0.29, 2.61, -2.26], ["Y", -0.16, 1.96, 2.88], ["Y", -2.66, 2.22, 0.5], ["Y", 2.54, -0.32, -2.41], ["Y", -0.14, -2.59, -2.38], ["Y", -2.7, -0.18, -2.31], ["Y", 2.47, -0.34, 2.85], ["Y", 2.43, -2.91, 0.61], ["O", -1.29, 1.09, -3.56]]}}}, "notes": {"on all the methods": ["Charges from +1 to −1 were calculated, in a supercell of 80 atoms whose images lie 10.6 Å apart. There, at one mean-value k-point, away from Γ, VASP relaxed 55 defect structures with PBEsol, and then, with r²SCAN, the best at each charge that the defect held. A relaxation stops, often at its first step in the second functional, once it is predicted to gain under 4 meV more in the first or 8 meV in the second (16 after its first step), and that gain is counted. One that runs out of steps may have up to 50 meV left. The size correction (after Kumagai and Oba) uses a static permittivity of 12.8. Of the structures in PBEsol, 28 began from random distortions on the reported site, at charges of +1, 0 and −1. Where PBEsol left other forms near the best there, the lowest few were relaxed in r²SCAN too. Last, three in PBEsol began from the best structure of a nearby charge. That stage found no clearly lower state that is counted. Since the first supercell's size can decide between close structures, one more of them, at a charge of −1, was relaxed in r²SCAN in a larger one too. No clearly lower state came of that. Each of two sites of Y had its own search through the charges. The numbers here are for the site Y2, on which the defect costs least in PBEsol at a charge of +1.", "The levels on the other site are only for information, and are from r²SCAN's energies in the first supercell, counted from HSE06's valence-band top. On Y1 it costs 0.02 eV more in mid-gap, and has (+1/−1) unsettled at 5.35 eV. So a lower state on another site may have been missed.", "Only the nearest neighbours are listed, so longer bonds may be left out.", "An element's sites are numbered in the order in which the structure lists them.", "Every value leaves out spin–orbit coupling, which in r²SCAN hardly changes the host's gap. It is strong in the 5d shell of Hf, so any level or spin that involves that shell is less sure.", "The host was relaxed with its symmetry kept. On a coarser k-mesh that both codes took, VASP's gap with the supercell's PAW files differs from our DFT code's in HSE06 by −0.007 eV (−0.1%), and in DD-RSH-CAM by −0.018 eV (−0.3%).", "DD-RSH-CAM's share of exact exchange comes from the electronic permittivity in r²SCAN, and wasn't made self-consistent. Fitted to the screening in the random-phase approximation on r²SCAN's bands, its inverse range is 1.37 Å⁻¹.", "The search can still miss a lower structure. In 91 settled defects of a random sample, twelve further random starting structures at each charge that they held lowered the least energy at some Fermi level by over 0.1 eV in 11, in r²SCAN's first supercell. The median of those falls was 0.4 eV (17% of the gap), and the largest 1.9 eV. Counting unstable charges too, 27 of 424 states fell by over 0.1 eV. This record's values include no such further random structures.", "To scale any error here, 0.1 eV is 1.8% of this crystal's gap in HSE06. The tests and other runs of ours that the methods' notes cite mostly used earlier builds of the programs."], "on r²SCAN": ["Aligned by the mean electrostatic potential, HSE06's valence-band top lies 0.74 eV below r²SCAN's, and its conduction-band bottom 0.24 eV above r²SCAN's, whose gap is 4.67 eV with the supercell's settings. Unless it is said below, a deep level stays put while those edges move, so its depth changes by that edge's shift.", "With r²SCAN, VASP also relaxed the states that are stable or nearly so in a larger supercell, of 160 atoms whose images lie 15.0 Å apart, and corrected them likewise. That changed their energies by +0.01 eV at +1 and +0.04 eV at −1. The results include those changes, while the structures are the first cell's. Any other charge takes the change of the nearest one that was repeated. Counting from the valence-band top, the first cell alone gave (+1/−1) unsettled at 5.31 eV.", "The level (+1/0) isn't settled: at a charge of 0, the search for a trapped electron found, as its lowest, one that has at most a quarter of its orbital on any one atom, and whose depth this method can't give. Such a carrier can still be a small polaron that one atom shares with its neighbours. By r²SCAN or r²SCAN+rVV10, with the self-interaction taken out, most that we examined had over two thirds of their orbital on seven atoms. Whatever that state's energy, the charges +1 and −1 cross 5.33 eV above the valence-band top and 0.32 eV below the conduction-band bottom, so the donor level is at least that deep.", "At a charge of +1, it has 6 O at 2.09 to 2.19 Å, where Y had 6 O at 2.25 to 2.33 Å. At a charge of −1, it has 5 O at 2.07 to 2.33 Å, where Y had 6 O at 2.25 to 2.33 Å (of which 1 O is now 2.84 Å away), and lies 0.4 Å off the site.", "Where Hf has a partly filled d or f shell, its levels are less sure, since r²SCAN misplaces such a shell.", "These further numbers aren't settled. A state at a charge of 0 isn't counted, since a carrier might trap itself more deeply. If it is counted, then by r²SCAN's own states, at +1, 0 and −1, (+1/0) lies 0.49 eV below the conduction-band bottom, and (0/−1) lies 0.16 eV below the conduction-band bottom. At a charge of 0 the search for a trapped electron found one that is bound by 0.73 eV, but only 18% of it lies on its leading atom. The distortion that traps the electron costs 1.29 eV, so that its light would peak at 3.63 eV.", "Whether a charge more negative than 0 is stable isn't known, since that turns on an energy that this method can't give.", "These numbers aren't settled, and are only for information. The charges that came out stable are +1 and −1. With the Fermi level at the valence-band top, the formation energy came out at 1.27 eV or less at a charge of 0 and 6.32 eV at −1. A bound isn't a run's energy, but that of the next charge with a weakly bound carrier added. Counted from the valence-band top, the runs put the level (+1/−1) at 5.33 eV.", "O₂ is taken as no richer than at 1000 K and 1 bar, and all else is at 0 K. With the Fermi level less than 4.34 eV above the valence-band top its energy is below zero, so it would form until it had pushed the Fermi level back.", "HSE06 often makes so wide a gap too narrow, by a few tenths of an eV or, in the widest, by over 2 eV, so levels may lie further from one edge or both than is given, and one just inside the true gap may be missed. The edges' error also passes into the formation energies of charged states, and of those with a shallow or localised carrier.", "The chemical potentials rest on energies at 0 K in r²SCAN, by our DFT code, of the elements, the host and any competing phases, each relaxed within its symmetry and searched for lower magnetic states in small cells. Those phases were picked from lists of known and predicted crystals by earlier calculations and learned potentials' estimates, so one may have been missed. Unmeasured cells that seem to be only the host with a little of the guest weren't counted.", "The potentials depend on a compound of which our lists have no measured structure. If it isn't really so stable, the defect would usually cost less."], "on HSE06": ["Our DFT code then relaxed the perfect cell and three of the defect's structures in HSE06, on the same lattice. The perfect cell's atoms hardly moved. The valence-band top and the gap of 5.65 eV are HSE06's by our DFT code for the crystal's own cell, whose atoms were relaxed likewise, but on a k-mesh and with its symmetry kept. That hardly changed the gap.", "At each structure's end our DFT code searched for a lower electronic state, with the net spin free. The atoms were held in that search, so it can miss a state that is lower only once they have moved. For the states that count it found none more than 0.03 eV lower.", "With r²SCAN, VASP also relaxed the states that are stable or nearly so in a larger supercell, of 160 atoms whose images lie 15.0 Å apart, and corrected them likewise. That changed their energies by +0.01 eV at +1 and +0.04 eV at −1. HSE06 wasn't run in that cell, and its energies at those charges are given the same changes. Any other charge takes the change of the nearest one that was repeated.", "As the Fermi level rises through the gap, the defect's charge seems to go from +1 to −1. (+1/−1) isn't settled: at a charge of 0, the search for a trapped electron found, as its lowest, one that has at most a quarter of its orbital on any one atom, and whose depth this method can't give. Such a carrier can still be a small polaron that one atom shares with its neighbours. By r²SCAN or r²SCAN+rVV10, with the self-interaction taken out, most that we examined had over two thirds of their orbital on seven atoms. Whatever that state's energy, the charges +1 and −1 cross 5.32 eV above the valence-band top and 0.33 eV below the conduction-band bottom, so the donor level is at least that deep. The charge of −1 may not be stable at all, since the state at a charge of 0 may lie lower.", "Counting from the valence-band top, the study from r²SCAN's energies, in the same gap, has (+1/−1) unsettled at 5.33 eV. Not all of that study's levels are settled.", "At a charge of +1, it has 6 O at 2.09 to 2.18 Å, where Y had 6 O at 2.25 to 2.33 Å. At a charge of −1, it has 5 O at 2.08 to 2.35 Å, where Y had 6 O at 2.25 to 2.33 Å (of which 1 O is now 2.85 Å away), and lies 0.4 Å off the site.", "The defect's own relaxation in HSE06 gained 0.00 eV at +1 and 0.02 eV at −1.", "Where Hf has a partly filled d or f shell, its levels are less sure, since its starting structures and spins come from semilocal functionals, and a hybrid too can misplace such a shell.", "These further numbers aren't settled. A state at a charge of 0 isn't counted, since a carrier is held only weakly or loosely, and a distortion that wasn't calculated might trap it. If it is counted, then by HSE06's own states, at +1, 0 and −1, (+1/0) lies 0.43 eV below the conduction-band bottom, and (0/−1) lies 0.24 eV below the conduction-band bottom.", "HSE06 often makes so wide a gap too narrow, by a few tenths of an eV or, in the widest, by over 2 eV, so levels may lie further from one edge or both than is given, and one just inside the true gap may be missed."], "on DD-RSH-CAM": ["Our DFT code then relaxed the perfect cell and three of the defect's structures in DD-RSH-CAM, on the same lattice. The perfect cell's atoms moved by up to 0.01 Å, which gained 0.03 eV, and the defect's structures were given the same moves beforehand. The valence-band top and the gap of 7.08 eV are DD-RSH-CAM's by our DFT code for the crystal's own cell, whose atoms were relaxed likewise, but on a k-mesh and with its symmetry kept. That hardly changed the gap. DD-RSH-CAM's share of exact exchange falls from 100% at short range to 27% at long range, which is the inverse of the crystal's electronic permittivity, and is half way between at 0.3 Å.", "At each structure's end our DFT code searched for a lower electronic state, with the net spin free. The atoms were held in that search, so it can miss a state that is lower only once they have moved. For the states that count it found none more than 0.03 eV lower.", "With r²SCAN, VASP also relaxed the states that are stable or nearly so in a larger supercell, of 160 atoms whose images lie 15.0 Å apart, and corrected them likewise. That changed their energies by +0.01 eV at +1 and +0.04 eV at −1. DD-RSH-CAM wasn't run in that cell, and its energies at those charges are given the same changes. Any other charge takes the change of the nearest one that was repeated.", "As the Fermi level rises through the gap, the defect's charge seems to go from +1 to −1. (+1/−1) isn't settled: at a charge of 0, the search for a trapped electron found, as its lowest, one that has at most a quarter of its orbital on any one atom, and whose depth this method can't give. Such a carrier can still be a small polaron that one atom shares with its neighbours. By r²SCAN or r²SCAN+rVV10, with the self-interaction taken out, most that we examined had over two thirds of their orbital on seven atoms. Whatever that state's energy, the charges +1 and −1 cross 6.39 eV above the valence-band top and 0.69 eV below the conduction-band bottom, so the donor level is at least that deep. The charge of −1 may not be stable at all, since the state at a charge of 0 may lie lower.", "Counting from the valence-band top, the study from r²SCAN's energies, in HSE06's gap of 5.7 eV, has (+1/−1) unsettled at 5.33 eV. Not all of that study's levels are settled.", "At a charge of +1, it has 6 O at 2.10 to 2.18 Å, where Y had 6 O at 2.25 to 2.32 Å. At a charge of −1, it has 5 O at 2.08 to 2.34 Å, where Y had 6 O at 2.25 to 2.32 Å (of which 1 O is now 2.87 Å away), and lies 0.4 Å off the site.", "The defect's own relaxation in DD-RSH-CAM gained 0.00 eV at +1 and 0.03 eV at −1.", "Where Hf has a partly filled d or f shell, its levels are less sure, since its starting structures and spins come from semilocal functionals, and a hybrid too can misplace such a shell.", "These further numbers aren't settled. A state at a charge of 0 isn't counted, since a carrier is held only weakly or loosely, and a distortion that wasn't calculated might trap it. If it is counted, then by DD-RSH-CAM's own states, at +1, 0 and −1, (+1/0) lies 0.80 eV below the conduction-band bottom, and (0/−1) lies 0.58 eV below the conduction-band bottom.", "In our tests on oxides of Zn, Cd or main-group metals, DD-RSH-CAM's gap was usually wider than the measured one, in nine of them by 0.7 eV on average. So this gap may be too wide, and levels may lie nearer one edge or both than is given."]}, "run_times": ["HSE06 single point, with a search for lower states, in our DFT code (80 atoms): 388 s on 8 vCPUs (AMD EPYC).", "HSE06 relaxation, with a search for lower states, in our DFT code (80 atoms): 232 s on 8 vCPUs (AMD EPYC).", "HSE06 band edges of the host in our DFT code (40 atoms): 54 s on 16 vCPUs (AMD EPYC).", "HSE06 relaxation of the host's own cell in our DFT code (40 atoms): 318 s on 8 vCPUs (Intel Xeon).", "HSE06 band edges of the host in our DFT code (40 atoms): 151 s on 8 vCPUs (Intel Xeon).", "HSE06 relaxation, with a search for lower states, in our DFT code, 3 runs (80 atoms): 16 to 30 s each on one H200.", "DD-RSH-CAM single point, with a search for lower states, in our DFT code (80 atoms): 528 s on 8 vCPUs (AMD EPYC).", "DD-RSH-CAM relaxation, with a search for lower states, in our DFT code (80 atoms): 414 s on 8 vCPUs (AMD EPYC).", "DD-RSH-CAM band edges of the host in our DFT code (40 atoms): 93 s on 16 vCPUs (AMD EPYC).", "DD-RSH-CAM relaxation of the host's own cell in our DFT code (40 atoms): 278 s on 8 vCPUs (AMD EPYC).", "DD-RSH-CAM band edges of the host in our DFT code (40 atoms): 675 s on 8 vCPUs (Intel Xeon).", "DD-RSH-CAM relaxation, with a search for lower states, in our DFT code, 3 runs (80 atoms): 31 to 49 s each on one H200.", "HSE06 single point of a reference in our DFT code, 2 runs (2 atoms): 32 to 61 s each on 8 vCPUs (AMD EPYC).", "r²SCAN single point, with a search for lower states, in our DFT code, 3 runs (80 atoms): 51 to 107 s each on 8 vCPUs (AMD EPYC).", "r²SCAN single point of a reference in our DFT code, 2 runs (2 atoms): 7 to 11 s each on 8 vCPUs (AMD EPYC, Intel Xeon)."]}